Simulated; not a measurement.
{"series": "Core levels of the products of the adsorption of Hhfac on bixbyite In₂O₃(111)", "what_changes": "how the surface is ended", "about": "These values are gathered from the members' own records, and the series may have further members that aren't given here. A pair of members is compared in the methods that have both. The methods disagree on it if two put it in opposite orders, each by more than any stated margin, and it's otherwise too close to tell if one is within that margin. Signs are counted likewise. A percentage is null where the mean size is within the margin. Agreement between methods doesn't show that they're right.", "quantities": [{"quantity": "O 1s binding energy from the clean face's vacuum level, in eV", "methods_and_checks": ["Plane-wave PAW DFT in VASP 6.6.1, as the difference of total energies with and without a core hole, corrected on a surface for the hole's periodic images. Each functional takes the same structure, which r²SCAN+rVV10 in our DFT code relaxed, mostly from a learned potential's proposal. Each element's binding energies are tied to one measured line, so the functionals' agreement on their size shows little, and it's their changes between members that test them. The runs have a frozen core, and on our test molecules r²SCAN's 2p shifts of Al, Si, P and S were on average 6 to 7% larger than all-electron PySCF's, by up to 0.6 eV, and some metals' were off by as large a share or more. A small shift whose initial- and final-state parts nearly cancel can be off by a larger one. A member with unlike atoms of an element gives the sort that its note names. Unless the quantity names an element, that atom can be of another element from one member to the next, as the one that binds comes first. Outside metals each face has its own zero, its vacuum level, so a change of binding energy between faces includes that of their potentials, and spectra wouldn't show it as it stands. Members can differ in their site and coverage, and their own records have the known errors."], "members": [{"member": "fluorinated bixbyite In₂O₃(111), with 3.4 bridging F per nm²", "note": "1s of O in C5HF6O2, bonded to C, and to In of the surface; its sort is unchecked against measurements", "r²SCAN": 537.7, "HSE06": 537.66, "PBEsol": 537.66}, {"member": "hydroxylated bixbyite In₂O₃(111), with 3.4 bridging OH per nm²", "note": "1s of O in C5HF6O2, bonded to C, and to In of the surface; its sort is unchecked against measurements", "r²SCAN": 536.41, "HSE06": 536.41, "PBEsol": 536.36}], "agreement": {"margin": 0.1, "all methods": {"on_each_member's_sign": {"agree": 2, "disagree": 0}, "on_each_pair's_order": {"agree": 1, "disagree": 0}}, "HSE06 against r²SCAN": {"on_each_member's_sign": {"agree": 2, "disagree": 0}, "on_each_pair's_order": {"agree": 1, "disagree": 0}, "mean_difference": -0.02, "mean_absolute_difference_as_percent_of_the_mean_size": 0.0, "mean_absolute_difference_in_changes_between_members_as_percent_of_their_mean_size": 3.1}, "PBEsol against r²SCAN": {"on_each_member's_sign": {"agree": 2, "disagree": 0}, "on_each_pair's_order": {"agree": 1, "disagree": 0}, "mean_difference": -0.045, "mean_absolute_difference_as_percent_of_the_mean_size": 0.0, "mean_absolute_difference_in_changes_between_members_as_percent_of_their_mean_size": 0.8}}}, {"quantity": "shift from free Hhfac's O bonded to C, in eV", "methods_and_checks": ["Plane-wave PAW DFT in VASP 6.6.1, as the difference of total energies with and without a core hole, corrected on a surface for the hole's periodic images. Each functional takes the same structure, which r²SCAN+rVV10 in our DFT code relaxed, mostly from a learned potential's proposal. Each element's binding energies are tied to one measured line, so the functionals' agreement on their size shows little, and it's their changes between members that test them. The runs have a frozen core, and on our test molecules r²SCAN's 2p shifts of Al, Si, P and S were on average 6 to 7% larger than all-electron PySCF's, by up to 0.6 eV, and some metals' were off by as large a share or more. A small shift whose initial- and final-state parts nearly cancel can be off by a larger one. A member with unlike atoms of an element gives the sort that its note names. Unless the quantity names an element, that atom can be of another element from one member to the next, as the one that binds comes first. Outside metals each face has its own zero, its vacuum level, so a change of binding energy between faces includes that of their potentials, and spectra wouldn't show it as it stands. Members can differ in their site and coverage, and their own records have the known errors."], "members": [{"member": "fluorinated bixbyite In₂O₃(111), with 3.4 bridging F per nm²", "note": "1s of O in C5HF6O2, bonded to C, and to In of the surface; counted from free Hhfac's O bonded to C; its sort is unchecked against measurements", "r²SCAN": -1.2, "HSE06": -1.25, "PBEsol": -1.29}, {"member": "hydroxylated bixbyite In₂O₃(111), with 3.4 bridging OH per nm²", "note": "1s of O in C5HF6O2, bonded to C, and to In of the surface; counted from free Hhfac's O bonded to C; its sort is unchecked against measurements", "r²SCAN": -2.49, "HSE06": -2.5, "PBEsol": -2.58}], "agreement": {"margin": 0.1, "all methods": {"on_each_member's_sign": {"agree": 2, "disagree": 0}, "on_each_pair's_order": {"agree": 1, "disagree": 0}}, "HSE06 against r²SCAN": {"on_each_member's_sign": {"agree": 2, "disagree": 0}, "on_each_pair's_order": {"agree": 1, "disagree": 0}, "mean_difference": -0.03, "mean_absolute_difference_as_percent_of_the_mean_size": 1.6, "mean_absolute_difference_in_changes_between_members_as_percent_of_their_mean_size": 3.1}, "PBEsol against r²SCAN": {"on_each_member's_sign": {"agree": 2, "disagree": 0}, "on_each_pair's_order": {"agree": 1, "disagree": 0}, "mean_difference": -0.09, "mean_absolute_difference_as_percent_of_the_mean_size": 4.9, "mean_absolute_difference_in_changes_between_members_as_percent_of_their_mean_size": 0.0}}}, {"quantity": "F 1s binding energy from the clean face's vacuum level, in eV", "methods_and_checks": ["Plane-wave PAW DFT in VASP 6.6.1, as the difference of total energies with and without a core hole, corrected on a surface for the hole's periodic images. Each functional takes the same structure, which r²SCAN+rVV10 in our DFT code relaxed, mostly from a learned potential's proposal. Each element's binding energies are tied to one measured line, so the functionals' agreement on their size shows little, and it's their changes between members that test them. The runs have a frozen core, and on our test molecules r²SCAN's 2p shifts of Al, Si, P and S were on average 6 to 7% larger than all-electron PySCF's, by up to 0.6 eV, and some metals' were off by as large a share or more. A small shift whose initial- and final-state parts nearly cancel can be off by a larger one. A member with unlike atoms of an element gives the sort that its note names. Unless the quantity names an element, that atom can be of another element from one member to the next, as the one that binds comes first. Outside metals each face has its own zero, its vacuum level, so a change of binding energy between faces includes that of their potentials, and spectra wouldn't show it as it stands. Members can differ in their site and coverage, and their own records have the known errors."], "members": [{"member": "fluorinated bixbyite In₂O₃(111), with 3.4 bridging F per nm²", "note": "1s of F in C5HF6O2, bonded to C; its sort is unchecked against measurements", "r²SCAN": 693.61, "HSE06": 693.64, "PBEsol": 693.5}, {"member": "hydroxylated bixbyite In₂O₃(111), with 3.4 bridging OH per nm²", "note": "1s of F in C5HF6O2, bonded to C; its sort is unchecked against measurements", "r²SCAN": 692.55, "HSE06": 692.61, "PBEsol": 692.44}], "agreement": {"margin": 0.1, "all methods": {"on_each_member's_sign": {"agree": 2, "disagree": 0}, "on_each_pair's_order": {"agree": 1, "disagree": 0}}, "HSE06 against r²SCAN": {"on_each_member's_sign": {"agree": 2, "disagree": 0}, "on_each_pair's_order": {"agree": 1, "disagree": 0}, "mean_difference": 0.045, "mean_absolute_difference_as_percent_of_the_mean_size": 0.0, "mean_absolute_difference_in_changes_between_members_as_percent_of_their_mean_size": 2.8}, "PBEsol against r²SCAN": {"on_each_member's_sign": {"agree": 2, "disagree": 0}, "on_each_pair's_order": {"agree": 1, "disagree": 0}, "mean_difference": -0.11, "mean_absolute_difference_as_percent_of_the_mean_size": 0.0, "mean_absolute_difference_in_changes_between_members_as_percent_of_their_mean_size": 0.0}}}, {"quantity": "shift from free Hhfac's F bonded to C, in eV", "methods_and_checks": ["Plane-wave PAW DFT in VASP 6.6.1, as the difference of total energies with and without a core hole, corrected on a surface for the hole's periodic images. Each functional takes the same structure, which r²SCAN+rVV10 in our DFT code relaxed, mostly from a learned potential's proposal. Each element's binding energies are tied to one measured line, so the functionals' agreement on their size shows little, and it's their changes between members that test them. The runs have a frozen core, and on our test molecules r²SCAN's 2p shifts of Al, Si, P and S were on average 6 to 7% larger than all-electron PySCF's, by up to 0.6 eV, and some metals' were off by as large a share or more. A small shift whose initial- and final-state parts nearly cancel can be off by a larger one. A member with unlike atoms of an element gives the sort that its note names. Unless the quantity names an element, that atom can be of another element from one member to the next, as the one that binds comes first. Outside metals each face has its own zero, its vacuum level, so a change of binding energy between faces includes that of their potentials, and spectra wouldn't show it as it stands. Members can differ in their site and coverage, and their own records have the known errors."], "members": [{"member": "fluorinated bixbyite In₂O₃(111), with 3.4 bridging F per nm²", "note": "1s of F in C5HF6O2, bonded to C; counted from free Hhfac's F bonded to C (the mean of 6 such atoms, at 694.49 eV in r²SCAN, which lie from 694.41 to 694.63); its sort is unchecked against measurements", "r²SCAN": -0.88, "HSE06": -0.9, "PBEsol": -0.95}, {"member": "hydroxylated bixbyite In₂O₃(111), with 3.4 bridging OH per nm²", "note": "1s of F in C5HF6O2, bonded to C; counted from free Hhfac's F bonded to C (the mean of 6 such atoms, at 694.49 eV in r²SCAN, which lie from 694.41 to 694.63); its sort is unchecked against measurements", "r²SCAN": -1.94, "HSE06": -1.93, "PBEsol": -2.01}], "agreement": {"margin": 0.1, "all methods": {"on_each_member's_sign": {"agree": 2, "disagree": 0}, "on_each_pair's_order": {"agree": 1, "disagree": 0}}, "HSE06 against r²SCAN": {"on_each_member's_sign": {"agree": 2, "disagree": 0}, "on_each_pair's_order": {"agree": 1, "disagree": 0}, "mean_difference": -0.005, "mean_absolute_difference_as_percent_of_the_mean_size": 1.1, "mean_absolute_difference_in_changes_between_members_as_percent_of_their_mean_size": 2.8}, "PBEsol against r²SCAN": {"on_each_member's_sign": {"agree": 2, "disagree": 0}, "on_each_pair's_order": {"agree": 1, "disagree": 0}, "mean_difference": -0.07, "mean_absolute_difference_as_percent_of_the_mean_size": 5.0, "mean_absolute_difference_in_changes_between_members_as_percent_of_their_mean_size": 0.0}}}, {"quantity": "C 1s binding energy from the clean face's vacuum level, in eV", "methods_and_checks": ["Plane-wave PAW DFT in VASP 6.6.1, as the difference of total energies with and without a core hole, corrected on a surface for the hole's periodic images. Each functional takes the same structure, which r²SCAN+rVV10 in our DFT code relaxed, mostly from a learned potential's proposal. Each element's binding energies are tied to one measured line, so the functionals' agreement on their size shows little, and it's their changes between members that test them. The runs have a frozen core, and on our test molecules r²SCAN's 2p shifts of Al, Si, P and S were on average 6 to 7% larger than all-electron PySCF's, by up to 0.6 eV, and some metals' were off by as large a share or more. A small shift whose initial- and final-state parts nearly cancel can be off by a larger one. A member with unlike atoms of an element gives the sort that its note names. Unless the quantity names an element, that atom can be of another element from one member to the next, as the one that binds comes first. Outside metals each face has its own zero, its vacuum level, so a change of binding energy between faces includes that of their potentials, and spectra wouldn't show it as it stands. Members can differ in their site and coverage, and their own records have the known errors."], "members": [{"member": "fluorinated bixbyite In₂O₃(111), with 3.4 bridging F per nm²", "note": "1s of C in C5HF6O2, bonded to O and 2 C; its own record has a doubt; its sort is unchecked against measurements. Its energy was slow to settle, probably as electrons drifted into a level that the hole pulls down, so every functional's value may include some or all of that transfer.", "r²SCAN": 293.05, "HSE06": 293.32, "PBEsol": 292.9}, {"member": "hydroxylated bixbyite In₂O₃(111), with 3.4 bridging OH per nm²", "note": "1s of C in C5HF6O2, bonded to O and 2 C; its own record has a doubt; its sort is unchecked against measurements. Its energy was slow to settle, probably as electrons drifted into a level that the hole pulls down, so every functional's value may include some or all of that transfer.", "r²SCAN": 291.79, "HSE06": 292.17, "PBEsol": 291.65}], "agreement": {"margin": 0.1, "all methods": {"on_each_member's_sign": {"agree": 2, "disagree": 0}, "on_each_pair's_order": {"agree": 1, "disagree": 0}}, "HSE06 against r²SCAN": {"on_each_member's_sign": {"agree": 2, "disagree": 0}, "on_each_pair's_order": {"agree": 1, "disagree": 0}, "mean_difference": 0.325, "mean_absolute_difference_as_percent_of_the_mean_size": 0.1, "mean_absolute_difference_in_changes_between_members_as_percent_of_their_mean_size": 8.7}, "PBEsol against r²SCAN": {"on_each_member's_sign": {"agree": 2, "disagree": 0}, "on_each_pair's_order": {"agree": 1, "disagree": 0}, "mean_difference": -0.145, "mean_absolute_difference_as_percent_of_the_mean_size": 0.0, "mean_absolute_difference_in_changes_between_members_as_percent_of_their_mean_size": 0.8}}}, {"quantity": "shift from free Hhfac's C bonded to O and 2 C, in eV", "methods_and_checks": ["Plane-wave PAW DFT in VASP 6.6.1, as the difference of total energies with and without a core hole, corrected on a surface for the hole's periodic images. Each functional takes the same structure, which r²SCAN+rVV10 in our DFT code relaxed, mostly from a learned potential's proposal. Each element's binding energies are tied to one measured line, so the functionals' agreement on their size shows little, and it's their changes between members that test them. The runs have a frozen core, and on our test molecules r²SCAN's 2p shifts of Al, Si, P and S were on average 6 to 7% larger than all-electron PySCF's, by up to 0.6 eV, and some metals' were off by as large a share or more. A small shift whose initial- and final-state parts nearly cancel can be off by a larger one. A member with unlike atoms of an element gives the sort that its note names. Unless the quantity names an element, that atom can be of another element from one member to the next, as the one that binds comes first. Outside metals each face has its own zero, its vacuum level, so a change of binding energy between faces includes that of their potentials, and spectra wouldn't show it as it stands. Members can differ in their site and coverage, and their own records have the known errors."], "members": [{"member": "fluorinated bixbyite In₂O₃(111), with 3.4 bridging F per nm²", "note": "1s of C in C5HF6O2, bonded to O and 2 C; counted from free Hhfac's C bonded to O and 2 C (the mean of 2 such atoms, at 294.40 eV in r²SCAN, which lie from 294.33 to 294.47); its own record has a doubt; its sort is unchecked against measurements. Its energy was slow to settle, probably as electrons drifted into a level that the hole pulls down, so every functional's value may include some or all of that transfer.", "r²SCAN": -1.35, "HSE06": -1.29, "PBEsol": -1.42}, {"member": "hydroxylated bixbyite In₂O₃(111), with 3.4 bridging OH per nm²", "note": "1s of C in C5HF6O2, bonded to O and 2 C; counted from free Hhfac's C bonded to O and 2 C (the mean of 2 such atoms, at 294.40 eV in r²SCAN, which lie from 294.33 to 294.47); its own record has a doubt; its sort is unchecked against measurements. Its energy was slow to settle, probably as electrons drifted into a level that the hole pulls down, so every functional's value may include some or all of that transfer.", "r²SCAN": -2.61, "HSE06": -2.44, "PBEsol": -2.66}], "agreement": {"margin": 0.1, "all methods": {"on_each_member's_sign": {"agree": 2, "disagree": 0}, "on_each_pair's_order": {"agree": 1, "disagree": 0}}, "HSE06 against r²SCAN": {"on_each_member's_sign": {"agree": 2, "disagree": 0}, "on_each_pair's_order": {"agree": 1, "disagree": 0}, "mean_difference": 0.115, "mean_absolute_difference_as_percent_of_the_mean_size": 5.8, "mean_absolute_difference_in_changes_between_members_as_percent_of_their_mean_size": 8.7}, "PBEsol against r²SCAN": {"on_each_member's_sign": {"agree": 2, "disagree": 0}, "on_each_pair's_order": {"agree": 1, "disagree": 0}, "mean_difference": -0.06, "mean_absolute_difference_as_percent_of_the_mean_size": 3.0, "mean_absolute_difference_in_changes_between_members_as_percent_of_their_mean_size": 1.6}}}, {"quantity": "shift from free Hhfac's C bonded to 3 F and C, in eV", "methods_and_checks": ["Plane-wave PAW DFT in VASP 6.6.1, as the difference of total energies with and without a core hole, corrected on a surface for the hole's periodic images. Each functional takes the same structure, which r²SCAN+rVV10 in our DFT code relaxed, mostly from a learned potential's proposal. Each element's binding energies are tied to one measured line, so the functionals' agreement on their size shows little, and it's their changes between members that test them. The runs have a frozen core, and on our test molecules r²SCAN's 2p shifts of Al, Si, P and S were on average 6 to 7% larger than all-electron PySCF's, by up to 0.6 eV, and some metals' were off by as large a share or more. A small shift whose initial- and final-state parts nearly cancel can be off by a larger one. A member with unlike atoms of an element gives the sort that its note names. Unless the quantity names an element, that atom can be of another element from one member to the next, as the one that binds comes first. Outside metals each face has its own zero, its vacuum level, so a change of binding energy between faces includes that of their potentials, and spectra wouldn't show it as it stands. Members can differ in their site and coverage, and their own records have the known errors."], "members": [{"member": "fluorinated bixbyite In₂O₃(111), with 3.4 bridging F per nm²", "note": "1s of C in C5HF6O2, bonded to 3 F and C; counted from free Hhfac's C bonded to 3 F and C (the mean of 2 such atoms, at 298.93 eV in r²SCAN, which lie from 298.76 to 299.11); its sort is unchecked against measurements", "r²SCAN": -1.06, "HSE06": -1.05, "PBEsol": -1.11}, {"member": "hydroxylated bixbyite In₂O₃(111), with 3.4 bridging OH per nm²", "note": "1s of C in C5HF6O2, bonded to 3 F and C; the mean of 1 at -2.18 and 1 at -1.91 in r²SCAN; counted from free Hhfac's C bonded to 3 F and C (the mean of 2 such atoms, at 298.93 eV in r²SCAN, which lie from 298.76 to 299.11); its own record has a doubt; its sort is unchecked against measurements. At least one line's energy was slow to settle, probably as electrons drifted into a level that the hole pulls down, so every functional's value may include some or all of that transfer.", "r²SCAN": -2.04, "HSE06": -2.0, "PBEsol": -2.12}], "agreement": {"margin": 0.1, "all methods": {"on_each_member's_sign": {"agree": 2, "disagree": 0}, "on_each_pair's_order": {"agree": 1, "disagree": 0}}, "HSE06 against r²SCAN": {"on_each_member's_sign": {"agree": 2, "disagree": 0}, "on_each_pair's_order": {"agree": 1, "disagree": 0}, "mean_difference": 0.025, "mean_absolute_difference_as_percent_of_the_mean_size": 1.6, "mean_absolute_difference_in_changes_between_members_as_percent_of_their_mean_size": 3.1}, "PBEsol against r²SCAN": {"on_each_member's_sign": {"agree": 2, "disagree": 0}, "on_each_pair's_order": {"agree": 1, "disagree": 0}, "mean_difference": -0.065, "mean_absolute_difference_as_percent_of_the_mean_size": 4.2, "mean_absolute_difference_in_changes_between_members_as_percent_of_their_mean_size": 3.1}}}, {"quantity": "shift from free Hhfac's C bonded to H and 2 C, in eV", "methods_and_checks": ["Plane-wave PAW DFT in VASP 6.6.1, as the difference of total energies with and without a core hole, corrected on a surface for the hole's periodic images. Each functional takes the same structure, which r²SCAN+rVV10 in our DFT code relaxed, mostly from a learned potential's proposal. Each element's binding energies are tied to one measured line, so the functionals' agreement on their size shows little, and it's their changes between members that test them. The runs have a frozen core, and on our test molecules r²SCAN's 2p shifts of Al, Si, P and S were on average 6 to 7% larger than all-electron PySCF's, by up to 0.6 eV, and some metals' were off by as large a share or more. A small shift whose initial- and final-state parts nearly cancel can be off by a larger one. A member with unlike atoms of an element gives the sort that its note names. Unless the quantity names an element, that atom can be of another element from one member to the next, as the one that binds comes first. Outside metals each face has its own zero, its vacuum level, so a change of binding energy between faces includes that of their potentials, and spectra wouldn't show it as it stands. Members can differ in their site and coverage, and their own records have the known errors."], "members": [{"member": "fluorinated bixbyite In₂O₃(111), with 3.4 bridging F per nm²", "note": "1s of C in C5HF6O2, bonded to H and 2 C; counted from free Hhfac's C bonded to H and 2 C; its sort is unchecked against measurements", "r²SCAN": -1.33, "HSE06": -1.36, "PBEsol": -1.39}, {"member": "hydroxylated bixbyite In₂O₃(111), with 3.4 bridging OH per nm²", "note": "1s of C in C5HF6O2, bonded to H and 2 C; counted from free Hhfac's C bonded to H and 2 C; its sort is unchecked against measurements", "r²SCAN": -2.41, "HSE06": -2.39, "PBEsol": -2.48}], "agreement": {"margin": 0.1, "all methods": {"on_each_member's_sign": {"agree": 2, "disagree": 0}, "on_each_pair's_order": {"agree": 1, "disagree": 0}}, "HSE06 against r²SCAN": {"on_each_member's_sign": {"agree": 2, "disagree": 0}, "on_each_pair's_order": {"agree": 1, "disagree": 0}, "mean_difference": -0.005, "mean_absolute_difference_as_percent_of_the_mean_size": 1.3, "mean_absolute_difference_in_changes_between_members_as_percent_of_their_mean_size": 4.6}, "PBEsol against r²SCAN": {"on_each_member's_sign": {"agree": 2, "disagree": 0}, "on_each_pair's_order": {"agree": 1, "disagree": 0}, "mean_difference": -0.065, "mean_absolute_difference_as_percent_of_the_mean_size": 3.5, "mean_absolute_difference_in_changes_between_members_as_percent_of_their_mean_size": 0.9}}}, {"quantity": "shift from the substrate's own line, of a surface atom that the species has changed, in eV", "methods_and_checks": ["Plane-wave PAW DFT in VASP 6.6.1, as the difference of total energies with and without a core hole, corrected on a surface for the hole's periodic images. Each functional takes the same structure, which r²SCAN+rVV10 in our DFT code relaxed, mostly from a learned potential's proposal. Each element's binding energies are tied to one measured line, so the functionals' agreement on their size shows little, and it's their changes between members that test them. The runs have a frozen core, and on our test molecules r²SCAN's 2p shifts of Al, Si, P and S were on average 6 to 7% larger than all-electron PySCF's, by up to 0.6 eV, and some metals' were off by as large a share or more. A small shift whose initial- and final-state parts nearly cancel can be off by a larger one. A member with unlike atoms of an element gives the sort that its note names. Unless the quantity names an element, that atom can be of another element from one member to the next, as the one that binds comes first. Outside metals each face has its own zero, its vacuum level, so a change of binding energy between faces includes that of their potentials, and spectra wouldn't show it as it stands. Members can differ in their site and coverage, and their own records have the known errors."], "members": [{"member": "fluorinated bixbyite In₂O₃(111), with 3.4 bridging F per nm²", "note": "3d5/2 of surface In bonded to 5 O, and to 2 O of the species; its sort is unchecked against measurements", "r²SCAN": 0.77, "HSE06": 0.79, "PBEsol": 0.67}, {"member": "hydroxylated bixbyite In₂O₃(111), with 3.4 bridging OH per nm²", "note": "3d5/2 of surface In bonded to 5 O, and to O of the species; its sort is unchecked against measurements", "r²SCAN": 0.31, "HSE06": 0.31, "PBEsol": 0.29}], "agreement": {"margin": 0.1, "all methods": {"on_each_member's_sign": {"agree": 2, "disagree": 0}, "on_each_pair's_order": {"agree": 1, "disagree": 0}}, "HSE06 against r²SCAN": {"on_each_member's_sign": {"agree": 2, "disagree": 0}, "on_each_pair's_order": {"agree": 1, "disagree": 0}, "mean_difference": 0.01, "mean_absolute_difference_as_percent_of_the_mean_size": 1.9, "mean_absolute_difference_in_changes_between_members_as_percent_of_their_mean_size": 4.3}, "PBEsol against r²SCAN": {"on_each_member's_sign": {"agree": 2, "disagree": 0}, "on_each_pair's_order": {"agree": 1, "disagree": 0}, "mean_difference": -0.06, "mean_absolute_difference_as_percent_of_the_mean_size": 11.1, "mean_absolute_difference_in_changes_between_members_as_percent_of_their_mean_size": 17.4}}}]}